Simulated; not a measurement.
{"property": "capture of carriers at a defect's level", "host": "α-quartz SiO₂", "formula": "SiO2", "space_group": "P3_221", "defect": "C on a site of O next to an interstitial Cu", "symbol": "C_O–Cu_i", "level": "(+2/+1)", "series": ["Capture at the levels of C_O–Cu_i in α-quartz SiO₂", "Capture at the (+2/+1) level of C_O in α-quartz SiO₂, alone and with a neighbouring defect", "Capture at the (+2/+1) level of Cu_i in α-quartz SiO₂, alone and with a neighbouring defect"], "method": "Every value is calculated by DFT, and not measured, in our plane-wave PAW DFT code. Each is under its method's name: the screened hybrid HSE06; DD-r²SCAN, which is r²SCAN with a share of 1/ε∞ = 0.417 of unscreened exact exchange; the middle-range hybrid HISS; or plain r²SCAN, whose gap is too narrow. The cell has 144 sites, on r²SCAN's lattice, with one mean-value k-point and smooth cutoffs centred on 510 eV (HSE06 and HISS) and 540 eV (DD-r²SCAN and r²SCAN). Each charge's start came from a search of many sites, shapes and spins in r²SCAN and HSE06, on an earlier build. HSE06 relaxed those starts. To find two states that a downhill path joins, one charge's structure is then given the other charge and relaxed. Each method relaxed both states at those spins, and followed each along the line through the minima, with closed shells kept unpolarised. Lower electronic states were searched for at both minima's structures, and not at the other points. The points take a looser SCF tolerance than the default, which moved a test's energy by under 0.2 meV. Where the carrier leaves its orbital on the defect, the difference of the two curves is extended as a straight line. Levels have Kumagai and Oba's correction (Phys. Rev. B 89, 195205), and count from that method's own band edges. The ions beyond the cell are added, as a second vibration that a point charge displaces, to the relaxation energies, Huang–Rhys factors, light, barriers and cross-sections. Cross-sections follow Alkauskas, Yan and Van de Walle (Phys. Rev. B 90, 075202), on each method's anharmonic curves. All take HSE06's electron–phonon coupling with the bands within 26 meV of the edge, uncorrected for the cell's charge, and a point charge's Sommerfeld factor at HSE06's harmonic mean mass. That analysis is by our own code. There is no spin–orbit coupling, dispersion term, vibrational entropy or narrowing of the gap by vibrations.", "lab_check": {"result": "This kind missed most of the marks that were set before it was compared with measurements. Only its levels passed. The figures are HSE06's, mostly for Si, Ge and GaN, and no gate oxide or silicon nitride was checked.", "levels": "Passed in HSE06 and DD-r²SCAN, and missed in the other two. 55 of 57 were found, and missed by 0.13 eV on average (10% of the gap), and by up to 0.67. DD-r²SCAN's missed by 0.13, HISS's by 0.18 and r²SCAN's by 0.28. Differences within a host missed by 0.14 eV, which is 90% of their mean size, though those over 0.2 eV had the right sign in 93% of pairs. The only three in oxides (Ga₂O₃ and ZnO) were all about 0.4 eV too shallow (34 to 71% of their depth). HSE06's gaps of GaN and AlN are 8% too narrow, and the other hybrids' 5 to 16% too wide. Oxides' gaps may be further off.", "relaxation_energies": "Missed. 20 were too large by 0.17 eV on average (53% of the measured mean), as an offset and not a factor, and the other hybrids' were larger still. In GaN about 0.07 eV of that comes from how the measured ones are defined. Changes within a host were good to 28%, and those over 0.1 eV had the right sign in 96% of pairs. Ten phonon energies were 37% too low, largely as they leave out the ions beyond the cell.", "light": "Missed. All 16 energies were too low, by 0.45 eV on average (17%; DD-r²SCAN's missed by 12% and HISS's by 11%) and by up to 1.3 in ZnO, though changes over 0.2 eV within a host all had the right sign. Ten widths in GaN were within 11% on average, but their order was unreliable.", "cross_sections": "Missed badly. 30 of 44 got a value. The 16 that release under three times their relaxation energy were off by a median factor of 10, and by up to 10⁵. The other 14 were off by a median factor of about 6,000, and by up to 10¹⁰ or more, nearly all too low, as were all 7 at attractive centres.", "barriers": "Missed. The cross-sections' own had a value for only 11, which missed by 0.02 eV on average, or as much as their size. Of the 16 classical barriers on the curves, 8 were under 0.1 eV, and the rest were 0.12 to 2.3 eV. So a high barrier or a small cross-section here doesn't show that the real capture is slow."}, "known_error": "A random sample, of 69 levels of 25 defects, was repeated in HSE06 in a cell about twice as large, at one k-point. In gaps over 2 eV the levels moved by 0.3% of the gap on average, the relaxation energies by 1.5% of their mean and the barriers by 5% of theirs. In narrower gaps those were 1.3%, 7% and 27%, the last mostly in a few cases. Cross-sections typically moved under twofold, but at worst by over 10⁵ (in Ge). By the later, fuller set of those repeats, about one in nine distances between the minima, and one in seven Huang–Rhys factors, moved by 10% or more. Searching 26 crossings in all coordinates changed their barriers by about 20% of their mean, and lowered 5 by over 0.1 eV. In a small cell, VASP's HSE06 repeated 172 sums of the two relaxation energies to 0.3% of their mean in the wider gaps, and to 0.5% in the narrower. In one more it ended in another electronic state, and was 55% higher. A barrier that rests on an extended curve is rough. Searching 61 defects again, with three times the random moves, found a lower state at 7 of their 183 stable charges (4%).", "definitions": "Q is the mass-weighted distance along the straight line from the higher charge's minimum (x = 0) to the lower's (x = 1). A charge's relaxation energy is its energy at the other's structure above its own minimum. Its phonon energy is from the cell's curvature along Q about that minimum, and its Huang–Rhys factor counts the phonons in its relaxation. A barrier on the curves is the least classical energy at which the two states meet, with the carrier at its band's edge. Tunnelling or a crossing off the line can make a real activation energy far lower, and a repulsive centre's field adds to it. Marcus's is (released − λ)²/4λ, for the mean relaxation energy λ, where the two are within twofold. A capture is inverted if it releases more than the final charge's relaxation energy. Light's energies are vertical ones, between the level and that band's edge. They're given where they lie in the gap and both charges keep the carrier on the defect, and don't show that it glows. A width is at half height, for a Gaussian. It takes one vibration along the line for all those in the cell, and so is narrower than they would give wherever soft and stiff ones both take part. A cross-section is for direct capture by many phonons alone, into one final structure, and is the coefficient over √(3kT/m), with the density-of-states mass. It leaves out capture through excited or hydrogen-like states, other vibrations, Auger capture and light, so a real one can be far larger. The carrier is taken to be in its band, though many oxides trap holes by themselves. A host's atom between the sites, with an empty site beside it, has sometimes just swung aside by about 1 Å, with its bonds whole. A small v is a vacancy.", "notes_with_values_in_HSE06_unless_they_name_another_method": ["Some of these results are doubtful; see the notes after them."], "band_gap_eV": {"HSE06": 7.82, "DD-r²SCAN": 10.58, "HISS": 8.97, "r²SCAN": 6.61}, "level_above_valence_band_eV": {"HSE06": 0.98, "DD-r²SCAN": 2.87, "HISS": 1.6, "r²SCAN": 0.29}, "distance_between_the_minima_u½Å": {"HSE06": 6.83, "DD-r²SCAN": 6.38, "HISS": 6.96, "r²SCAN": 6.87}, "longest_move_of_an_atom_Å": {"HSE06": 0.75, "DD-r²SCAN": 0.73, "HISS": 0.77, "r²SCAN": 0.73}, "part_of_each_relaxation_energy_from_ions_beyond_the_cell_eV": 0.33, "states": [{"charge": 2, "net_spin_μB": 1, "structure_in_HSE06": "One Cu lies between the sites, with 2 O at 1.86 to 1.89 Å and 1 C at 2.11 Å. One C lies 0.37 Å from a 2-fold site of O, with 2 Si at 1.84 to 1.85 Å and 1 Cu at 2.11 Å. Those two atoms are 2.11 Å apart.", "relaxation_energy_eV": {"HSE06": 1.12, "DD-r²SCAN": 1.39, "HISS": 1.23, "r²SCAN": 0.86}, "phonon_energy_meV": {"HSE06": 16, "DD-r²SCAN": 18, "HISS": 16, "r²SCAN": 14}, "Huang_Rhys_factor": {"HSE06": 53.0, "DD-r²SCAN": 62.0, "HISS": 58.0, "r²SCAN": 39.0}}, {"charge": 1, "net_spin_μB": 2, "structure_in_HSE06": "One Cu lies between the sites, with 1 C at 1.90 Å, 3 O at 2.05 to 2.11 Å and 1 Si at 2.64 Å. One C lies on a 2-fold site of O, with 2 Si at 1.79 to 1.80 Å and 1 Cu at 1.90 Å. Those two atoms are 1.90 Å apart.", "relaxation_energy_eV": {"HSE06": 1.13, "DD-r²SCAN": 1.34, "HISS": 1.18, "r²SCAN": 1.06}, "phonon_energy_meV": {"HSE06": 12, "DD-r²SCAN": 16, "HISS": 12, "r²SCAN": 12}, "Huang_Rhys_factor": {"HSE06": 67.0, "DD-r²SCAN": 67.0, "HISS": 71.0, "r²SCAN": 61.0}}], "electron_capture": {"reaction": "C_O–Cu_i(+2) + e⁻ → C_O–Cu_i(+1)", "centre": "attractive", "energy_released_eV": {"HSE06": 6.84, "DD-r²SCAN": 7.71, "HISS": 7.37, "r²SCAN": 6.31}, "barrier_rests_on_an_extended_curve_in": "HSE06, DD-r²SCAN and HISS", "barrier_on_the_curves_eV": {"HSE06": "over 2.5", "DD-r²SCAN": "over 2.5", "HISS": "over 2.5", "r²SCAN": "over 2.5"}, "Marcus's_barrier_eV": {"HSE06": "over 2.5", "DD-r²SCAN": "over 2.5", "HISS": "over 2.5", "r²SCAN": "over 2.5"}, "emitted_light_eV": {"HSE06": 5.71, "DD-r²SCAN": 6.37, "HISS": 6.19, "r²SCAN": 5.25}, "its_width_at_0_K_eV": {"HSE06": 0.52, "DD-r²SCAN": 0.54, "HISS": 0.53, "r²SCAN": 0.52}, "absorbed_light_that_frees_the_carrier_eV": {"DD-r²SCAN": 9.1, "HISS": 8.6}, "doubts_on_the_cross_section": "In HSE06 the capture releases over three times its relaxation energy, where one vibration gives far too little, and other routes usually take over. An attractive centre often captures much faster through its hydrogen-like states.", "direct_multiphonon_cross_section_at_300_K_cm²": {"HSE06": "under 1e-24", "DD-r²SCAN": "under 1e-24", "HISS": "under 1e-24", "r²SCAN": "under 1e-24"}, "in_HSE06": {"coupling_eV_per_u½Å": 0.0072, "coupling_taken_at": "C_O–Cu_i(+2)", "Sommerfeld_factor_at_300_K": 51.0}}, "hole_capture": {"reaction": "C_O–Cu_i(+1) + h⁺ → C_O–Cu_i(+2)", "centre": "repulsive", "energy_released_eV": {"HSE06": 0.98, "DD-r²SCAN": 2.87, "HISS": 1.6, "r²SCAN": 0.29}, "barrier_rests_on_an_extended_curve_in": "DD-r²SCAN", "barrier_on_the_curves_eV": {"HSE06": 0.01, "HISS": 0.04}, "Marcus's_barrier_eV": {"HSE06": 0.0, "DD-r²SCAN": 0.41, "HISS": 0.03, "r²SCAN": 0.12}, "emitted_light_eV": {"DD-r²SCAN": 1.48, "HISS": 0.37}, "its_width_at_0_K_eV": {"DD-r²SCAN": 0.54}, "absorbed_light_that_frees_the_carrier_eV": {"HSE06": 2.11, "DD-r²SCAN": 4.21, "HISS": 2.78, "r²SCAN": 1.36}, "doubts_on_the_cross_section": "The coupling along the line is very weak, as it is where symmetry forbids it, so other vibrations, or a band just past the edge, may carry the capture. A point charge overstates the repulsion of so heavy or weakly screened a carrier.", "direct_multiphonon_cross_section_at_300_K_cm²": {"HSE06": "under 1e-24", "DD-r²SCAN": "under 1e-24", "HISS": "under 1e-24", "r²SCAN": "under 1e-24"}, "in_HSE06": {"coupling_eV_per_u½Å": 0.0016, "coupling_taken_at": "C_O–Cu_i(+2)", "Sommerfeld_factor_at_300_K": 4.2e-10}}, "agreement_between_methods": {"the_level_lies": {"in the gap's lower half": "HSE06, DD-r²SCAN, HISS and r²SCAN"}, "the_lower_barrier_on_the_curves_is": {"the hole's": "HSE06, DD-r²SCAN, HISS and r²SCAN"}, "the_electron's_capture_is": {"inverted": "HSE06, DD-r²SCAN, HISS and r²SCAN"}, "the_hole's_capture_is": {"not inverted": "HSE06 and r²SCAN", "inverted": "DD-r²SCAN and HISS"}, "range_of_λ_among_the_hybrids_as_percent_of_its_mean": 20}, "atoms_in_HSE06": {"bonds_and_near_distances_that_change_most_Å_from_+2_to_+1": ["O3–Cu1 2.475 → 3.343", "O4–Cu1 2.561 → 2.113", "Cu1–C1 2.112 → 1.903", "O2–Cu1 1.890 → 2.090", "O1–Cu1 1.863 → 2.046", "Si2–C1 1.855 → 1.797"], "columns": "atom | place at x = 0, in Å from the defect's middle | move to x = 1, in Å | moments at x = 0 and 1, in μB | Bader charges likewise", "nearest_atoms": ["Cu1 | 0.61 0.22 -0.83 | 0.04 0.18 0.73 | -0.40 0.57 | 1.14 0.92", "C1 | -0.61 -0.22 0.83 | -0.15 -0.01 0.17 | 1.08 0.92 | -1.34 -1.71", "Si1 | -2.00 0.52 -0.14 | 0.01 -0.03 0.04 | 0.11 0.11 | 3.27 3.26", "Si2 | -0.12 -1.72 1.81 | -0.14 -0.01 0.06 | 0.09 0.11 | 3.28 3.27", "O1 | -0.94 1.15 -1.28 | 0.04 -0.02 0.07 | -0.02 0.07 | -1.54 -1.61", "O2 | 2.25 -0.70 -0.61 | 0.10 0.03 -0.08 | -0.02 0.01 | -1.57 -1.64", "O3 | 1.09 -1.23 -2.77 | 0.07 -0.08 -0.15 | -0.01 0.00 | -1.66 -1.68", "O4 | 2.29 1.49 0.63 | 0.05 -0.03 -0.02 | 0.01 0.02 | -1.67 -1.64", "O5 | -1.24 -1.98 2.92 | -0.01 -0.17 0.14 | 0.03 0.02 | -1.65 -1.67"]}, "curves_in_HSE06": {"columns": "x | Q in u½Å | the cell's energy in eV above its own minimum, of C_O–Cu_i(+2) | of C_O–Cu_i(+1). Brackets mark a point that the curve leaves out, as one charge's electrons are changing their state there or before it, and a dash one that wasn't obtained.", "points": ["-0.99 | -6.78 | 2.702 | (4.459)", "-0.81 | -5.52 | 1.486 | (3.277)", "-0.59 | -4.04 | 0.662 | 2.314", "-0.34 | -2.34 | 0.189 | 1.531", "0.00 | 0.00 | 0.000 | 0.796", "0.14 | 0.98 | 0.025 | 0.577", "0.29 | 1.95 | 0.093 | 0.399", "0.43 | 2.93 | 0.193 | 0.258", "0.57 | 3.90 | 0.315 | 0.148", "0.71 | 4.88 | 0.455 | 0.068", "0.86 | 5.85 | 0.612 | 0.018", "1.00 | 6.83 | 0.785 | 0.000", "1.40 | 9.55 | (1.151) | 0.138", "1.80 | 12.26 | – | 0.493", "2.19 | 14.98 | – | 1.007", "2.59 | 17.70 | – | 1.800"]}, "host_crystal": {"primitive_cell_Å": ["4.9192 0.0000 0.0000", "-2.4596 4.2602 0.0000", "0.0000 0.0000 5.4160"], "supercell_matrix": [[-2, 1, 0], [-2, -3, 0], [2, 1, 2]], "nearest_image_Å": 13, "means_over_directions_in_r²SCAN": {"optical_permittivity": 2.4, "static_permittivity": 4.5, "mean_longitudinal_optical_phonon_meV": 124}, "masses_of_one_band_and_valley_in_HSE06": {"electron": {"density_of_states": 0.49, "harmonic_mean": 0.49}, "hole": {"density_of_states": 4.2, "harmonic_mean": 3.0}}}, "notes_on_the_results": {"notes_with_values_in_HSE06_unless_they_name_another_method": ["C_O–Cu_i(+2) has opposed moments, and may be a broken-symmetry stand-in for its true spin state.", "In the search for starts C_O–Cu_i(+1) had another spin within 0.1 eV, so its spin is undecided.", "In r²SCAN the search's lowest C_O–Cu_i(+1) had a net spin of 0 μB, but that method's values here are at HSE06's spin.", "In HSE06, DD-r²SCAN, HISS and r²SCAN an atom moves by over 0.6 Å, so one straight vibration describes the change only roughly.", "A level that involves a strongly relaxed state can depend on the cell. "]}, "run_times": ["HSE06 relaxation and search for lower electronic states in our DFT code, 3 runs (145 atoms): 26 to 33 s each on one H100.", "HSE06 in our DFT code: both charges' relaxations, the points of both curves, and the searches for lower electronic states (145 atoms): 246 s on one H100.", "HSE06 relaxation of the perfect supercell, and band edges in the primitive cell, in our DFT code (144 atoms): 15 s on one H200.", "HSE06 electron–phonon couplings with the band edges in our DFT code (145 atoms): 82 s on one H100.", "DD-r²SCAN in our DFT code: both charges' relaxations, the points of both curves, and the searches for lower electronic states (145 atoms): 358 s on one H100.", "DD-r²SCAN relaxation of the perfect supercell, and band edges in the primitive cell, in our DFT code (144 atoms): 14 s on one H200.", "HISS in our DFT code: both charges' relaxations, the points of both curves, and the searches for lower electronic states (145 atoms): 309 s on one H100.", "HISS relaxation of the perfect supercell, and band edges in the primitive cell, in our DFT code (144 atoms): 24 s on one H200.", "r²SCAN in our DFT code: both charges' relaxations, the points of both curves, and the searches for lower electronic states (145 atoms): 1,044 s on 32 vCPUs (AMD EPYC 9755).", "r²SCAN relaxation of the perfect supercell, and band edges in the primitive cell, in our DFT code (144 atoms): 10 s on 32 vCPUs (AMD EPYC)."]}